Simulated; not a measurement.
{"formula": "Cu6AmO8Cl", "space_group": "Fm-3m", "property": "orbital make-up of the electronic states", "method": {"name": "r²SCAN+U (U = 3 eV on Cu), with Löwdin's projections of the states", "program": "our DFT code", "known_error": "In our tests on eleven compounds of Cr to Ni, VASP's U, which acts on other orbitals than our DFT code's, gave the d states 1 to 9 points more of the valence edge, in one made the lowest empty state another band's, and moved the d states' centre up by up to 0.4 eV and the anion's p down by up to 0.6 in the five where those were compared, while another choice of orbitals often changes a share by 10 to 60% of itself."}, "notes": ["Our DFT code projects the states on free atoms' orbitals, made orthogonal by Löwdin's method, and our own script averages over energy, so counts and shares are approximate.", "A shell's centre is the mean energy of the middle 80% of its filled states, over all its element's atoms, and its marks are the means around their 10% and 90% points. Its count includes its share of the bonds, so a formally empty shell has one too.", "What a shell has below the lowest energy that is counted, as in the 2s bands of N, O and F, is left out, so its count can be short.", "Energies are from the Fermi level, and states are counted down to −12 eV. A shell may have gaps between its marks, so its centre is a mean and needn't be a level. Weight in a distant band can pull a mark far out, and the centre too.", "The U lowers the filled states of the shell that it acts on and raises the empty ones, so these figures depend on its size.", "In reality the 5f states of Am are much changed by spin–orbit coupling and by correlation, which are left out, so their figures are only a rough guide.", "Densities of states are of both spins, and are converged to about 5%, except beside narrow peaks and in dips. Those at the Fermi level are averaged over about 0.1 eV, so beside a steep edge they take in its tail.", "The rest of the states lies in shells that aren't named, such as most elements' outer s, or in no orbital, as between the atoms. Most metals' empty p shells aren't projected on, so their neighbours' counts and shares take in part of that weight.", "The d shell of Am is wide enough to take in part of the neighbours' states, so its weight in the filled states and at the Fermi level can be too high.", "The remaining notes are on the crystal's structure and ground state.", "Nearly all the compounds of Am from which the hull is built are copies of like elements' compounds, so a missing competing phase is likelier than usual.", "A partly filled 5f shell has several states in r²SCAN, and a calculation can end in one that is up to 0.1 eV per atom above the lowest, with another gap and another ranking of the magnetic orders. In our tests against measurement, r²SCAN bound trivalent americium too weakly, by about 0.8 eV for each Am atom, and tetravalent by 0.4. So it can make americium divalent where it really isn't.", "The ground state's moments on americium are the spins alone, without the orbital moments that spin–orbit coupling brings. In trivalent americium, the usual kind, the orbital moment cancels the spin, so americium may really have no moment.", "r²SCAN puts the filled 5f levels of americium too high and the empty ones too low, which can close a gap, and then makes its magnetic order unreliable.", "r²SCAN+U can choose the wrong magnetic order, or give one to a crystal that really has none."], "caution": "The crystal's structure or ground state is in some doubt; see the notes after the results.", "structure": {"cell": {"a": 9.268}, "sites": [["Cu", "24d", 0, 0.25, 0.25], ["Am", "4a", 0, 0, 0], ["Cl", "4b", 0.5, 0.5, 0.5], ["O", "32f", 0.1433, 0.1433, 0.1433]], "relaxed_in": "r²SCAN+U (U = 3 eV on Cu)", "starting_structure": "a guess, made by putting other elements into another crystal's structure, with its cell estimated from like compounds, by learned potentials and a fit to DFT's volumes"}, "values": {"filled_shells": {"Cu 3d": {"electrons_per_atom": 9.2, "centre_eV": -4.02, "lower_mark_eV": -6.1, "upper_mark_eV": -2.2}, "Am 6d": {"electrons_per_atom": 1.3, "centre_eV": -4.78, "lower_mark_eV": -6.8, "upper_mark_eV": -2.2}, "Am 5f": {"electrons_per_atom": 5.9, "centre_eV": -1.36, "lower_mark_eV": -3.4, "upper_mark_eV": -0.2}, "Cl 3p": {"electrons_per_atom": 5.7, "centre_eV": -1.98, "lower_mark_eV": -3.7, "upper_mark_eV": -1.3}, "O 2p": {"electrons_per_atom": 5.0, "centre_eV": -3.74, "lower_mark_eV": -6.4, "upper_mark_eV": -1.2}}, "states_at_the_fermi_level_per_eV_per_atom": null, "mean_states_per_eV_per_atom_in_ranges_from_the_fermi_level": {"−1.5 to 0 eV": 0.53, "−0.3 to 0 eV": 0.41, "0 to 0.3 eV": null, "0 to 1.5 eV": 0.18}, "shares_at_the_fermi_level_percent": {"Am 5f": 48, "O 2p": 42, "Cu 3d": 7, "the rest": 3}, "states_at_the_fermi_level_per_eV_per_atom_of_its_element": null}, "ground_state": {"method": "r²SCAN+U", "program": "our DFT code", "energy_above_hull_meV_per_atom": 0, "magnetic_order": "ferrimagnetic", "kind_of_order_is_decided_in_this_method": false}, "notes_on_the_results": {"notes": ["No value is given for the states at the Fermi level, since the states vary too steeply with energy there for an average to describe them.", "No value is given for the mean density of states from 0 to 0.3 eV, since the k-mesh may be too coarse for it.", "Within 1.5 eV of the Fermi level the density of states, per eV and atom and averaged over about 0.1 eV, is highest (0.99) at −1.45 eV. Within 1.5 eV of the Fermi level it is lowest (0.038) at +1.00 eV.", "The remaining notes are on the crystal's structure and ground state.", "The magnetic order is undecided, since the lowest states are too close to rank with confidence.", "In its magnetic order, a distortion strains the crystal by up to 1.5% and shifts atoms by up to 0.05 Å, which is averaged out in the structure that is given.", "The electrons with a U may settle in several states, and this is the lowest that a search found in this cell.", "The crystal comes out as a metal with its U, which suits insulators: a U favours moments, and an order of charges or orbitals that would open a gap can be missed."]}, "run_times": {"this_property": ["Our DFT code, r²SCAN+U single point with density of states (16 atoms, 7×7×7 k-mesh, 12×12×12 k-mesh for the density of states, spin-polarised): 1.9 min on 16 vCPUs (AMD EPYC)."]}}